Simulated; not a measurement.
{"formula": "AgZn(SO4)2", "space_group": "C2/m", "property": "relaxed structure and formation energy", "method": {"name": "r²SCAN", "program": "dft", "known_error": "On oxides and halides in our tests, it missed measured formation enthalpies by 0.07 eV per atom and volumes by 1% on average. Its competing phases and elements may have used one too. Put on one zero, their energies agreed within 0.13 meV per atom in nine of ten, but about one magnetic run in fifty ended in another state."}, "notes": ["A learned potential took the relaxation's first steps, and DFT finished it. No distortion of lower symmetry was looked for, except any that an order of spins or orbitals brings, so the crystal may be unstable against one.", "The hull is built from a list of measured and predicted phases of these elements, in the same method. Most of those were relaxed by a learned potential and then loosely by DFT, which in a few left the potential's cell as it was.", "In our tests the cohesive energies of 22 transition metals missed by 0.4 eV per atom on average, and a compound carries its elements' errors in proportion.", "A label such as O1 counts that element's sites, in the structure's order.", "Through its 6 O, Ag shares edges with 2 Zn, and corners with 6 S. Through its 6 O, Zn shares edges with 2 Ag, and corners with 6 S. Through its 4 O, S shares corners with 3 Ag and 3 Zn.", "Our list of phases has no other structure of this formula, so none was compared.", "Its gap is called direct or indirect in the zone of the magnetic cell, which is twice as large as the crystal's primitive cell and folds its bands.", "r²SCAN can choose the wrong magnetic order, or give one to a crystal that really has none."], "caution": "Some of these results are doubtful; see the notes after them.", "values": {"formation_energy_eV_per_atom": -1.284, "energy_above_hull_meV_per_atom": 7, "cohesive_energy_eV_per_atom": 4.03, "band_gap_eV": 0.23, "gap_is_direct": false, "least_direct_gap_eV": 0.5, "density_g_per_cm3": 4.13, "volume_Å3_per_atom": 12.24, "magnetic_order": "antiferromagnetic", "kind_of_order_is_decided_in_this_method": true, "net_moment_μB_per_formula_unit": 0.0, "dimensions_of_bonding": 3, "is_polar": false, "nearest_neighbours_Å": {"S–O": 1.46, "Zn–O": 2.01, "Ag–O": 2.12}, "neighbours": {"Ag": "6 O (2 at 2.12 and 4 at 2.43 Å, the nearest two 180° apart) [AgO₆ octahedron, uneven bonds, angles 72 to 108°]", "Zn": "6 O (2 at 2.01 and 4 at 2.12 Å) [ZnO₆ octahedron, angles 85 to 95°]", "S": "4 O (1 at 1.46, 1 at 1.48 and 2 at 1.49 Å)", "O1": "1 S at 1.46 Å and 1 Zn at 2.01 Å (S–O–Zn 143°)", "O2": "1 S at 1.48 Å and 1 Ag at 2.12 Å (S–O–Ag 131°)", "O3": "1 S at 1.49 Å, 1 Zn at 2.12 Å (S–O–Zn 131°) and 1 Ag at 2.43 Å"}, "shortest_distances_of_other_pairs_Å": {"Ag–Zn": 3.44}, "lowest_mixture_of_other_formulas": [{"formula": "AgSO4", "space_group": "C2/c", "share_of_atoms": 0.5, "formation_energy_eV_per_atom": -1.013, "structure_is_from": "the Materials Project"}, {"formula": "ZnSO4", "space_group": "Cmcm", "share_of_atoms": 0.5, "formation_energy_eV_per_atom": -1.568, "structure_is_by_analogy": true}], "energy_above_that_mixture_meV_per_atom": 7}, "structure": {"cell": {"a": 8.066, "b": 5.295, "c": 6.884, "beta": 92.79}, "sites": [["Ag", "2a", 0, 0, 0], ["Zn", "2c", 0, 0, 0.5], ["S", "4i", 0.3478, 0, 0.2678], ["O", "4i", 0.2392, 0, 0.4307], ["O", "4i", 0.2575, 0, 0.075], ["O", "8j", 0.0443, 0.2711, 0.7226]], "relaxed_in": "r²SCAN", "before_relaxation": {"source": "a calculated one, made by putting other elements into a structure from the Materials Project or the Crystallography Open Database and relaxing it with the learned potential PET-OMat", "space_group": "C2/m", "cell": {"a": 8.165, "b": 5.391, "c": 7.053, "beta": 93.34}, "sites": [["Ag", "2a", 0, 0, 0], ["Zn", "2c", 0, 0, 0.5], ["S", "4i", 0.3452, 0, 0.2701], ["O", "4i", 0.2384, 0, 0.4303], ["O", "4i", 0.2545, 0, 0.0798], ["O", "8j", 0.0476, 0.273, 0.7209]]}}, "notes_on_the_results": {"notes": ["The formation energy is relative to fcc Ag, hcp Zn, orthorhombic S₈ and O₂ molecules.", "The ZnSO₄ in the mixture lies 2 meV per atom below a measured form, which is in space group Pnma (COD 9009831).", "Without a U, the gap in r²SCAN of a compound with moments on an open d shell can be several times too narrow."]}, "run_times": {"relaxation_and_ground_state": ["The learned potential PET-MAD, first guess at the structure, which DFT may not use (12 atoms): 14 s on 4 vCPUs (AMD EPYC).", "r²SCAN single point, 2 runs (12 atoms): 12 s (60 k-points, spin-polarised) and 12 s (192 k-points, light settings) on 4 vCPUs (AMD EPYC).", "r²SCAN single point, 11 runs (spin-polarised): from 8 s (12 atoms, 192 k-points, light settings) to 35 s (24 atoms, 294 k-points) on 16 vCPUs (AMD EPYC), summing to 2.4 min.", "r²SCAN relaxation (12 atoms, 288 k-points, spin-polarised, 6 steps): 26 s on 16 vCPUs (AMD EPYC).", "r²SCAN single point with band energies, 3 runs (24 atoms, 294 k-points, spin-polarised): from 38 s (bands at 30 k-points) to 68 s (bands at 248 k-points) on 16 vCPUs (AMD EPYC), summing to 2.5 min.", "Together these used 87 vCPU-minutes."]}}